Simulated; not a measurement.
{"formula": "LaGe2", "space_group": "Cmmm", "property": "Bader charges", "method": {"name": "r²SCAN, with Bader's analysis of the density", "program": "our DFT code", "known_error": "In our tests on over 100 crystals, our DFT code's and VASP's mean charges of an element differed by 0.01 e in the median, and by about 0.3 e at most, in perchlorates, where our DFT code's match a calculation with all the electrons."}, "notes": ["A Bader charge is not an oxidation state: in a salt it's usually smaller, and in an alloy it also counts how the atoms share the space.", "Our own script averages the atoms' charges, and gives any maximum of the density on a bond between two like atoms of a non-metal or metalloid to those atoms.", "Electrons between the atoms, as in an electride, count as an atom's unless the density has a maximum there."], "structure": {"cell": {"a": 4.091, "b": 8.198, "c": 4.332}, "sites": [["La", "2a", 0, 0, 0], ["Ge", "4j", 0, 0.3387, 0.5]], "relaxed_in": "r²SCAN", "starting_structure": "a calculated one from the Alexandria database"}, "values": {"mean_charges_e": {"La": 1.47, "Ge": -0.73}, "mean_basin_volumes_Å3": {"La": 23.6, "Ge": 24.5}}, "ground_state": {"method": "r²SCAN", "program": "our DFT code", "energy_above_hull_meV_per_atom": 51, "magnetic_order": "none"}, "notes_on_the_results": {"notes": ["The remaining notes are on the crystal's structure and ground state.", "Another structure of this formula, one from the Materials Project in space group I4_1/amd, lies 32 meV per atom below the crystal."]}, "run_times": {"this_property": ["Our DFT code, r²SCAN single point with Bader charges (3 atoms, 2,880 k-points): 19 s on 4 vCPUs (AMD EPYC)."]}}